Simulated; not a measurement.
{"material": "amorphous Ta₅₄Zr₂₅Al₂₁ oxide", "family": "amorphous high-κ oxides", "design": {"base": "Ta", "second": "Al", "second_percent": 21, "third": "Zr", "third_percent": 25, "fourth": null, "fourth_percent": 0, "nitrogen": 0}, "nominal_atomic_percent": {"Al": 6.64, "O": 68.4, "Ta": 17.06, "Zr": 7.9}, "method": "One cell of this glass, which learned potentials quenched from the melt and DFT then relaxed. One cell's values scatter about the glass's. Springs kept the hot anions from pairing. So fast a quench leaves more disorder than a real glass has, and the composition may really crystallise or unmix. VASP then calculated the cells in r²SCAN+rVV10 at one k-point, without spin. A cell counts as relaxed if no force is over 0.15 eV/Å. A learned potential proposes how the ions follow a strain or a field, and directions in which it slides are pinned. That can leave one cell's modulus a fifth too high. The moduli are Voigt's averages, an upper bound. Neighbours are counted within 1.32 times the cation's usual distance to its three nearest anions, and their means are over the cations. The mean bond length averages each kind of bond's median. The formation energy is from the elements' crystals and molecules, whose runs had their own cutoff and k-meshes, with no correction. The electrons' responses are plain r²SCAN's. The spectrum is of independent electrons on a finer mesh, with the empty bands raised by HSE06's shift. Tauc's line is fitted where α is 30,000 to 200,000 per cm, and no gap is given where it ends well below the cells' lowest transitions. The index is at 633 nm, from ε∞ in a finite field, with that spectrum's dispersion.", "check_against_measurements": {"summary": "Against measurements on dense films and bulk glasses of oxides and oxynitrides, this method's mean error, and its root-mean-square error in a change, were: density 1% low and 5% (45 cases); Young's modulus 18% low and 21% (29 cases); index 1% high and 3% (34 cases); dielectric constant κ 3% low and 37% (76 cases); Tauc gap 13% low and 23% (31 cases, and 1 with no value). Over amorphous materials of all sorts, they were 1% high and 2% for 50 bond lengths, and 1% high and 13% for 53 coordination numbers. No formation energy or thermal conductivity was compared.", "properties": {"density": {"bar": "met", "least_change_taken_as_resolved": "12%"}, "Young's modulus": {"bar": "missed, with an error in a change of 21% (23% among films), against a bar of 11% and 64% for predicting no change", "least_change_taken_as_resolved": "26%"}, "refractive index": {"bar": "missed, with an error in a change of 4.1% among films, against a bar of 3.5% and 19% for predicting no change", "least_change_taken_as_resolved": "7%"}, "dielectric constant κ": {"bar": "missed, with an error in a change of 37% (45% among films), against a bar of 15% and 90% for predicting no change", "least_change_taken_as_resolved": "57%"}, "Tauc gap": {"bar": "missed, with an error in a change of 23%, against a bar of 9% and 39% for predicting no change", "least_change_taken_as_resolved": "26%"}, "mean bond length": {"bar": "missed, with an error in a change of 2.7% among films, against a bar of 2% and 22% for predicting no change", "least_change_taken_as_resolved": "4%"}, "mean coordination number": {"bar": "missed, with an error in a change of 13% (15% among films), against a bar of 10% and 69% for predicting no change", "least_change_taken_as_resolved": "17%"}}}, "atoms_in_the_cell": {"Al": 6, "O": 70, "Ta": 18, "Zr": 8}, "density_g_per_cm3": 6.215, "youngs_modulus_gpa": 93.937, "mean_coordination": 5.438, "mean_bond_length_angstrom": 1.976, "formation_energy_ev_per_atom": -3.185, "static_dielectric_constant": 13.623, "refractive_index": 2.001, "tauc_gap_ev": 5.119, "bulk_modulus_gpa": 65.464, "shear_modulus_gpa": 37.252, "electronic_dielectric_constant": 3.866, "hse06_gap_between_levels_at_gamma_ev": 5.163, "failures": [], "structure_from_the_learned_potential": {"cubic_cell_side_angstrom": 11.218, "positions_angstrom": {"Al": [[2.041, 4.535, 2.296], [5.087, 5.461, 3.168], [10.778, 1.688, 11.08], [3.807, 6.233, 0.668], [5.576, 10.58, 5.507], [3.421, 2.003, 1.665]], "O": [[2.321, 9.575, 3.194], [8.718, 10.886, 7.665], [2.391, 9.138, 8.639], [2.349, 4.317, 9.307], [0.54, 0.222, 3.812], [8.233, 7.624, 4.13], [3.329, 9.545, 10.799], [11.092, 0.061, 10.485], [2.322, 7.336, 3.948], [9.072, 4.886, 2.372], [0.007, 8.846, 9.682], [5.11, 0.49, 6.833], [9.384, 2.289, 10.201], [5.106, 7.0, 3.998], [1.071, 2.436, 10.664], [4.689, 7.172, 7.851], [7.55, 3.771, 10.738], [8.453, 8.506, 9.824], [9.513, 3.452, 7.832], [4.844, 2.946, 5.438], [10.711, 4.807, 10.236], [0.759, 5.467, 3.028], [10.5, 2.058, 1.507], [5.135, 9.518, 2.438], [3.835, 2.636, 0.061], [7.083, 2.424, 1.647], [4.548, 2.412, 2.933], [2.407, 0.456, 9.557], [5.709, 0.383, 0.132], [8.473, 2.112, 4.023], [7.849, 8.731, 1.534], [4.084, 9.685, 5.005], [0.775, 6.638, 8.728], [11.038, 6.202, 5.234], [6.696, 9.341, 6.053], [9.049, 9.854, 4.896], [2.135, 4.157, 5.467], [1.989, 7.099, 6.558], [6.016, 6.887, 9.814], [2.108, 2.815, 2.566], [6.14, 0.39, 4.257], [5.317, 5.623, 1.376], [0.779, 6.89, 0.406], [4.84, 9.846, 8.575], [7.181, 2.412, 6.238], [7.149, 6.684, 6.608], [5.51, 4.276, 7.808], [3.372, 7.587, 1.725], [7.945, 6.216, 0.404], [6.534, 1.92, 8.977], [7.96, 5.466, 8.784], [3.269, 6.806, 10.279], [0.589, 9.533, 5.664], [8.382, 11.18, 10.7], [2.445, 10.934, 6.66], [6.442, 4.404, 3.383], [2.507, 5.027, 0.715], [10.256, 1.157, 5.812], [10.733, 3.276, 4.288], [1.112, 9.552, 0.873], [3.271, 0.303, 1.433], [10.595, 8.252, 2.766], [5.572, 8.772, 11.05], [9.278, 10.888, 2.517], [8.854, 4.77, 5.24], [0.006, 10.46, 7.919], [3.782, 1.974, 8.237], [2.744, 1.2, 4.731], [9.703, 8.421, 6.982], [3.442, 4.861, 3.425]], "Ta": [[1.902, 10.627, 4.712], [4.581, 10.348, 0.817], [7.353, 7.858, 11.123], [10.076, 10.622, 6.401], [3.27, 2.937, 4.443], [8.102, 8.17, 5.904], [1.216, 5.71, 10.213], [4.02, 8.43, 3.536], [6.243, 5.973, 8.079], [3.552, 11.135, 8.047], [2.7, 2.57, 9.843], [5.694, 2.354, 7.408], [1.359, 10.007, 10.325], [9.01, 9.125, 2.997], [10.137, 4.98, 3.887], [9.11, 4.113, 9.522], [4.389, 8.174, 9.453], [1.662, 6.016, 5.128]], "Zr": [[7.3, 4.523, 1.454], [0.718, 8.373, 7.618], [1.248, 7.937, 2.028], [10.187, 1.352, 3.232], [6.465, 2.247, 3.827], [7.341, 1.613, 10.935], [9.527, 10.214, 9.424], [9.132, 2.914, 5.917]]}}, "structure_relaxed_by_dft": {"cubic_cell_side_angstrom": 11.207, "positions_angstrom": {"Al": [[2.037, 4.536, 2.297], [5.088, 5.454, 3.168], [10.764, 1.697, 11.052], [3.801, 6.244, 0.666], [5.572, 10.569, 5.512], [3.398, 1.996, 1.657]], "O": [[2.334, 9.563, 3.188], [8.703, 10.858, 7.642], [2.384, 9.185, 8.611], [2.36, 4.33, 9.292], [0.532, 0.228, 3.82], [8.238, 7.599, 4.121], [3.326, 9.534, 10.777], [11.076, 0.064, 10.481], [2.334, 7.331, 3.964], [9.073, 4.86, 2.347], [0.006, 8.833, 9.674], [5.098, 0.473, 6.834], [9.368, 2.278, 10.167], [5.119, 6.985, 4.004], [1.07, 2.453, 10.669], [4.677, 7.16, 7.832], [7.531, 3.749, 10.732], [8.455, 8.483, 9.797], [9.533, 3.479, 7.817], [4.849, 2.923, 5.436], [10.701, 4.807, 10.24], [0.77, 5.485, 3.036], [10.454, 2.076, 1.483], [5.133, 9.516, 2.463], [3.839, 2.634, 0.062], [7.073, 2.411, 1.662], [4.537, 2.414, 2.913], [2.396, 0.47, 9.562], [5.702, 0.369, 0.146], [8.471, 2.111, 4.025], [7.84, 8.707, 1.523], [4.078, 9.671, 5.031], [0.785, 6.638, 8.725], [11.029, 6.201, 5.25], [6.694, 9.328, 6.04], [9.058, 9.827, 4.899], [2.137, 4.137, 5.475], [2.004, 7.092, 6.569], [6.013, 6.887, 9.789], [2.092, 2.816, 2.565], [6.139, 0.38, 4.253], [5.311, 5.625, 1.373], [0.784, 6.89, 0.413], [4.858, 9.83, 8.574], [7.194, 2.404, 6.257], [7.152, 6.673, 6.598], [5.48, 4.256, 7.785], [3.376, 7.59, 1.733], [7.95, 6.186, 0.381], [6.521, 1.906, 8.971], [7.926, 5.444, 8.786], [3.253, 6.82, 10.269], [0.585, 9.519, 5.666], [8.37, 11.16, 10.689], [2.416, 10.968, 6.644], [6.439, 4.393, 3.382], [2.51, 5.028, 0.715], [10.255, 1.182, 5.812], [10.723, 3.304, 4.276], [1.118, 9.545, 0.879], [3.246, 0.294, 1.431], [10.584, 8.245, 2.77], [5.556, 8.739, 11.069], [9.269, 10.886, 2.52], [8.826, 4.791, 5.216], [0.004, 10.464, 7.921], [3.779, 1.953, 8.237], [2.766, 1.178, 4.685], [9.712, 8.396, 6.989], [3.441, 4.852, 3.422]], "Ta": [[1.903, 10.613, 4.71], [4.57, 10.325, 0.832], [7.354, 7.832, 11.097], [10.084, 10.634, 6.385], [3.271, 2.93, 4.436], [8.108, 8.161, 5.897], [1.22, 5.701, 10.212], [4.021, 8.414, 3.559], [6.213, 5.957, 8.049], [3.527, 11.1, 8.049], [2.7, 2.573, 9.831], [5.685, 2.337, 7.39], [1.357, 10.006, 10.316], [8.993, 9.117, 2.988], [10.122, 5.01, 3.871], [9.098, 4.116, 9.515], [4.401, 8.174, 9.454], [1.667, 6.005, 5.144]], "Zr": [[7.29, 4.514, 1.448], [0.686, 8.356, 7.611], [1.248, 7.936, 2.04], [10.183, 1.368, 3.216], [6.465, 2.234, 3.792], [7.323, 1.605, 10.919], [9.512, 10.203, 9.408], [9.125, 2.94, 5.911]]}}, "run_times": ["melt and quench on the learned potential PET-MAD-S 1.6 (with VASP's single points, to correct its pressure), 6 runs (101 to 102 atoms): 6,831 to 8,624 s each on 4 vCPUs (AMD EPYC).", "r²SCAN+rVV10 relaxation in VASP, 6 runs (101 to 102 atoms): 397 to 1,309 s each on 16 vCPUs (AMD EPYC).", "r²SCAN response to a field in VASP, 4 runs (101 to 102 atoms): 1,079 to 2,416 s each on 16 vCPUs (AMD EPYC, Intel Xeon).", "r²SCAN+rVV10 force constants in VASP, 4 runs (101 to 102 atoms): 543 to 747 s each on 16 vCPUs (AMD EPYC, Intel Xeon).", "r²SCAN+rVV10 elastic constants in VASP, 6 runs (101 to 102 atoms): 954 to 1,120 s each on 16 vCPUs (AMD EPYC, Intel Xeon).", "HSE06 levels in VASP, 4 runs (101 to 102 atoms): 159 to 285 s each on 16 vCPUs (AMD EPYC, Intel Xeon).", "r²SCAN optical spectrum in VASP, 4 runs (101 to 102 atoms): 547 to 1,355 s each on 16 vCPUs (AMD EPYC, Intel Xeon)."]}